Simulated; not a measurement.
{"formula": "ZnIn3AsSe4", "space_group": "P1", "property": "band gap under pressure", "method": {"name": "r²SCAN+rVV10, from cells of slightly less and more volume with the shape and atoms relaxed, at 0 K", "program": "dft", "known_error": "In our tests of r²SCAN on nine mostly stiff crystals without moments, the gap's dE/d ln V was on average 1.0 eV from the measured one and its dE/dP 7 meV per GPa, though a soft crystal's error per GPa can be many times that."}, "notes": ["The remaining notes are on the crystal's structure and ground state.", "The gap in r²SCAN+rVV10 is typically 20 to 30% too narrow, by our tests."], "values": {"gap_slope_with_pressure_meV_per_GPa": 28.5, "gap_slope_with_log_volume_eV": -1.06, "least_direct_gap_slope_with_log_volume_eV": -1.06, "hydrostatic_bulk_modulus_GPa": 37.3}, "structure": {"cell": {"a": 5.804, "b": 7.1, "c": 7.135, "alpha": 80.23, "beta": 66.01, "gamma": 66.07}, "sites": [["Zn", "1a", 0, 0, 0], ["In", "1a", 0.4169, 0.3847, 0.8057], ["In", "1a", 0.6292, 0.5931, 0.1942], ["In", "1a", 0.823, 0.7948, 0.5971], ["As", "1a", 0.4395, 0.711, 0.9032], ["Se", "1a", 0.0752, 0.2676, 0.1227], ["Se", "1a", 0.2693, 0.462, 0.488], ["Se", "1a", 0.6455, 0.9208, 0.2978], ["Se", "1a", 0.9034, 0.0997, 0.6841]], "relaxed_in": "r²SCAN+rVV10", "starting_structure": "a calculated one from the Materials Project"}, "ground_state": {"method": "r²SCAN+rVV10", "program": "dft", "energy_above_hull_meV_per_atom": 6, "band_gap_eV": 1.25, "magnetic_order": "none"}, "notes_on_the_results": {"notes": ["With 2% less and more volume (steps of 0.02 in ln V), and the shape and atoms relaxed, the pressure changes by +0.79 and −0.70 GPa, which is a bulk modulus of 37.3 GPa. Each 1% of volume changes a by 0.38%, b by 0.31% and c by 0.33%, and the angles too.", "The r²SCAN+rVV10 gap changes by +21 meV when squeezed and by −22 meV when stretched, so dE/d ln V is −1.06 eV and dE/dP is 28.5 meV per GPa.", "The gap stays direct, so the least direct gap has nearly the same slope."]}, "run_times": {"this_property": ["r²SCAN+rVV10 relaxation in a fixed cell, 9 runs (9 atoms, 210 k-points): from 17 s (1 step) to 71 s (5 steps) on 16 vCPUs (AMD EPYC), summing to 7.8 min.", "r²SCAN+rVV10 single point with band energies, 3 runs (9 atoms, 48 k-points, bands at 68 k-points): 12 to 14 s each on 16 vCPUs (AMD EPYC), summing to 39 s.", "Together these used 2.3 vCPU-hours."]}}